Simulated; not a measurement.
{"formula": "LaVN3", "space_group": "P1", "property": "large polarons", "method": {"name": "r²SCAN, by Fröhlich's model and Feynman's solution of it, from the band masses, the Born charges and the vibrations at Γ", "program": "dft", "known_error": "In our tests on six simple semiconductors and halides, the electrons' coupling lay within 20% of the value that follows from measurements in five (listed by Devreese, arXiv:cond-mat/0004497) and was half of it in CuCl (whose measured phonon we took from memory), and holes, edges of d or f bands and compounds of Pb, Bi or Po weren't tested."}, "notes": ["Masses are in electron masses, at the polar phonons' energy from each band edge, and α is the Fröhlich coupling. The model leaves out short-range forces, which can trap a carrier whatever its α.", "Here k is in the reciprocal vectors of the cell that is given."], "caution": "Some of these results are doubtful; see the notes after them.", "values": {"electron_frohlich_coupling": 1.52, "electron_polaron_binding_meV": 87, "electron_polaron_mass_m_e": 2.8, "hole_frohlich_coupling": 1.03, "hole_polaron_binding_meV": 58, "hole_polaron_mass_m_e": 1.2, "mean_longitudinal_polar_phonon_meV": 56}, "structure": {"cell": {"a": 3.616, "b": 5.977, "c": 6.25, "alpha": 106.29, "beta": 96, "gamma": 91}, "sites": [["La", "1a", 0, 0, 0], ["La", "1a", 0.0647, 0.5448, 0.4575], ["V", "1a", 0.5254, 0.5002, 0.9764], ["V", "1a", 0.5897, 0.0312, 0.479], ["N", "1a", -0.0029, 0.4365, 0.036], ["N", "1a", 0.1209, 0.048, 0.6126], ["N", "1a", 0.4158, 0.1611, 0.7761], ["N", "1a", 0.5198, 0.6774, 0.8028], ["N", "1a", 0.5505, 0.7415, 0.2881], ["N", "1a", 0.5533, 0.2165, 0.3125]], "relaxed_in": "r²SCAN", "starting_structure": "a calculated one from the Materials Project"}, "ground_state": {"method": "r²SCAN", "program": "dft", "energy_above_hull_meV_per_atom": 52, "magnetic_order": "none"}, "notes_on_the_results": {"notes": ["ε∞ is 10.38 and ε₀ is 27.2, and 1/ε∞ − 1/ε₀, as a mean over directions, is 0.0599. The longitudinal polar modes that screen most lie between 24 and 110 meV. One mean stands for them only roughly.", "Electrons, at Γ: the conductivity mass is 2.0, and α uses ⟨√m⟩² = 2.3. Summed over the polar modes, α is 1.52, and with a mean phonon of 56 meV the length √(ħ/2mω) is 5.4 Å. That is only a few atomic spacings, so the model's values are rough. The polaron is bound by 86.6 meV, and its mass is 2.8. With the band's anisotropy, the coupling is taken to add to the polaron's mass as α = 1.71 would in a round band. By direction and band, the masses run from about 1.4 to 8.3 or more, so one mass stands for them only roughly.", "Holes, at the zone-boundary point k = (0.5, 0.5, −0.5): the conductivity mass is 0.99, and α uses ⟨√m⟩² = 1.1. Summed over the polar modes, α is 1.03, and with a mean phonon of 55 meV the length √(ħ/2mω) is 7.9 Å. The polaron is bound by 58.2 meV, and its mass is 1.2. With the band's anisotropy, the coupling is taken to add to the polaron's mass as α = 1.16 would in a round band. By direction and band, the masses run from about 0.54 to 2.3 or more, so one mass stands for them only roughly.", "With so narrow a calculated gap, ε∞ and a light band's mass can be far off, and the polarons' values with them.", "The remaining notes are on the crystal's structure and ground state.", "At its size, the gap in r²SCAN is typically 20 to 40% too narrow, by our tests, and can be under half the real one."]}, "run_times": {"this_property": ["r²SCAN DFPT Γ-point phonons, permittivity and Born charges with their ground state (10 atoms, 200 k-points, further k-points of its own for the field's response): 7 s on one H100 GPU.", "r²SCAN single point with band energies, 2 runs (10 atoms, 200 k-points, bands at 189 k-points): 8 s each on 16 vCPUs (AMD EPYC).", "Together these used 4.3 vCPU-minutes and 7 s of an H100."]}}